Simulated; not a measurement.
{"formula": "YAgTeSe", "space_group": "Cmm2", "property": "phonon spectrum", "method": {"name": "harmonic phonons by finite displacements in r²SCAN+rVV10", "program": "The DFT code for the forces and phonopy 4.13 for the interpolation, with our own scripts for the force constants and sums", "known_error": "In our tests of r²SCAN on insulators without moments, the highest optical frequency at Γ, without any longitudinal shift, was typically 1.3% from the measured one (91 crystals) and the entropy at 298 K 1.2% (62), with nine in ten within about 6 and 4%, but one soft polar mode was 30% too low."}, "notes": ["The force constants are from frozen waves at 6 distinct wavevectors, on a superlattice that is at least 8 Å across.", "The LO–TO splitting is from Born charges and ε∞ found by perturbation theory with r²SCAN.", "The optical frequencies at Γ are without the shift of the longitudinal modes.", "On a superlattice under 10 Å across the displacements may be off by 5% or more, since it has few of the long waves on which they rest.", "The sums over the modes are given whether or not the crystal survives to each temperature, and leave out anharmonicity and thermal expansion.", "An instability between the calculated wavevectors could be missed, as could a weak one to a uniform strain.", "The Debye temperature is that of a Debye spectrum with the same mean frequency, and can lie far from the usual one, which rests on the sound waves.", "The dispersion's lines are in the reciprocal axes of the conventional cell, and run from Γ up to the wave that doubles the primitive cell. A point with * is interpolated, which is least sure for the lowest branches, and can make a real mode imaginary. At ζ = 0 the longitudinal modes have their shift for that direction. On a superlattice under 10 Å across, a low mode with * can be off by half or more, as one was in our test of HfVGe.", "Wavevectors q are in the reciprocal axes of the conventional cell.", "The values leave out spin–orbit coupling.", "The remaining notes are on the crystal's structure and ground state.", "r²SCAN+rVV10 puts Cu's and Ag's filled d levels too high, so such a compound's gap is typically 0.6 to 1.1 eV too narrow, and can close."], "structure": {"cell": {"a": 9.398, "b": 10.317, "c": 4.388}, "sites": [["Ag", "4c", 0.25, 0.25, 0], ["Y", "2a", 0, 0, 0.1556], ["Y", "2b", 0, 0.5, 0.7437], ["Te", "4e", 0, 0.2069, 0.6622], ["Se", "4d", 0.3002, 0, 0.2307]], "relaxed_in": "r²SCAN+rVV10", "starting_structure": "a calculated one from the Open Quantum Materials Database"}, "values": {"has_imaginary_modes": false, "highest_frequency_cm-1": 222, "optical_frequencies_at_gamma_cm-1": [31, 43, 50, 62, 63, 73, 78, 88, 118, 123, 126, 129, 129, 136, 142, 158, 160, 168, 172, 175, 189], "highest_longitudinal_frequency_at_gamma_cm-1": 222, "frequencies_at_zone_boundary_cm-1": {"q = (1, 0, 1/2)": [31, 33, 34, 38, 61, 63, 75, 76, 92, 95, 102, 112, 115, 116, 120, 128, 142, 153, 157, 158, 166, 177, 178, 193], "q = (1/2, 1/2, 0)": [32, 32, 40, 40, 51, 58, 71, 83, 83, 86, 98, 104, 116, 116, 120, 133, 135, 141, 146, 159, 165, 175, 203, 214], "q = (1, 0, 0)": [33, 41, 42, 42, 45, 46, 53, 54, 78, 102, 106, 114, 116, 119, 131, 131, 142, 149, 159, 160, 166, 174, 180, 193], "q = (0, 0, 1/2)": [34, 37, 38, 54, 60, 63, 72, 88, 100, 102, 102, 109, 116, 122, 125, 129, 138, 153, 154, 156, 164, 178, 180, 193], "q = (1/2, 1/2, 1/2)": [35, 35, 45, 46, 58, 63, 65, 72, 78, 88, 106, 113, 117, 122, 127, 132, 152, 152, 156, 162, 168, 176, 179, 187]}, "dispersion_cm-1": {"(ζ, 0, 0)": {"ζ = 0": [0, 0, 0, 31, 43, 52, 62, 63, 73, 78, 88, 118, 123, 127, 129, 136, 136, 142, 158, 160, 168, 172, 189, 222], "ζ = 1/4*": [16, 18, 31, 32, 44, 55, 66, 68, 70, 80, 92, 118, 121, 124, 129, 135, 137, 144, 153, 160, 162, 173, 194, 222], "ζ = 1/2*": [29, 29, 35, 42, 47, 51, 64, 71, 84, 95, 99, 108, 117, 120, 130, 132, 139, 141, 147, 160, 163, 175, 192, 219], "ζ = 3/4*": [33, 38, 39, 43, 47, 48, 57, 68, 79, 97, 104, 115, 116, 120, 130, 131, 141, 147, 151, 160, 162, 178, 181, 206], "ζ = 1": [33, 41, 42, 42, 45, 46, 53, 54, 78, 102, 106, 114, 116, 119, 131, 131, 142, 149, 159, 160, 166, 174, 180, 193]}, "(0, ζ, 0)": {"ζ = 0": [0, 0, 0, 31, 43, 50, 62, 63, 74, 78, 88, 122, 126, 129, 129, 133, 136, 142, 158, 164, 168, 175, 189, 207], "ζ = 1/4*": [13, 16, 27, 31, 50, 51, 59, 63, 70, 83, 92, 115, 126, 129, 130, 130, 133, 142, 158, 166, 167, 175, 191, 205], "ζ = 1/2*": [25, 29, 32, 40, 50, 55, 57, 70, 77, 90, 93, 100, 124, 125, 129, 130, 131, 144, 158, 167, 167, 174, 194, 198], "ζ = 3/4*": [32, 35, 38, 44, 46, 52, 53, 64, 76, 97, 100, 110, 118, 123, 130, 131, 134, 146, 158, 166, 166, 174, 186, 194], "ζ = 1": [33, 41, 42, 42, 45, 46, 53, 54, 78, 102, 106, 114, 116, 119, 131, 131, 142, 149, 159, 160, 166, 174, 180, 193]}, "(0, 0, ζ)": {"ζ = 0": [0, 0, 0, 31, 43, 50, 62, 63, 73, 78, 88, 118, 123, 126, 129, 129, 138, 152, 160, 168, 172, 175, 187, 205], "ζ = 1/8*": [17, 18, 32, 33, 44, 49, 64, 71, 74, 83, 90, 118, 123, 123, 128, 131, 137, 154, 160, 165, 169, 175, 185, 205], "ζ = 1/4*": [30, 31, 33, 49, 49, 54, 67, 77, 87, 96, 96, 116, 116, 122, 125, 131, 135, 157, 158, 160, 165, 176, 181, 202], "ζ = 3/8*": [34, 36, 36, 52, 57, 61, 70, 82, 99, 104, 106, 109, 115, 120, 122, 130, 137, 154, 156, 157, 164, 178, 179, 197], "ζ = 1/2": [34, 37, 38, 54, 60, 63, 72, 88, 100, 102, 102, 109, 116, 122, 125, 129, 138, 153, 154, 156, 164, 178, 180, 193]}}, "density_of_states": {"bin_width_cm-1": 20, "percent_of_modes": [0, 11, 12, 10, 9, 12, 15, 10, 12, 6, 2, 0]}, "mean_frequency_cm-1": 109, "mean_frequency_by_element_cm-1": {"Ag": 67, "Y": 130, "Te": 108, "Se": 130}, "debye_temperature_of_the_mean_frequency_K": 209, "widest_gap_cm-1": 0, "zero_point_energy_meV_per_atom": 20.2, "vibrational_free_energy_meV_per_atom": {"50 K": 19, "100 K": 11, "200 K": -18, "298 K": -59, "600 K": -229, "1000 K": -514}, "vibrational_entropy_J_per_K_mol_atoms": {"50 K": 8.5, "100 K": 19.9, "200 K": 35.2, "298 K": 44.7, "600 K": 61.9, "1000 K": 74.6}, "isochoric_heat_capacity_J_per_K_mol_atoms": {"50 K": 12.5, "100 K": 20.0, "200 K": 23.5, "298 K": 24.3, "600 K": 24.8, "1000 K": 24.9}, "isochoric_specific_heat_at_298_K_J_per_g_K": 0.241, "mean_on_site_force_constant_N_per_m": {"Ag": 36, "Y": 101, "Te": 102, "Se": 88}, "rms_displacement_along_one_axis_at_298_K_Å": {"Ag": 0.169, "Y": 0.103, "Te": 0.109, "Se": 0.11}, "rms_displacement_along_one_axis_at_0_K_Å": {"Ag": 0.054, "Y": 0.043, "Te": 0.04, "Se": 0.045}, "rms_displacement_by_axis_at_298_K_Å": {"Ag": {"a": 0.144, "b": 0.175, "c": 0.185}, "Y": {"a": 0.108, "b": 0.099, "c": 0.103}, "Te": {"a": 0.13, "b": 0.089, "c": 0.104}, "Se": {"a": 0.089, "b": 0.13, "c": 0.108}}}, "ground_state": {"method": "r²SCAN+rVV10", "program": "dft", "energy_above_hull_meV_per_atom": 48, "magnetic_order": "none"}, "notes_on_the_results": {"notes": ["The zone's boundary is listed only where a wave doubles the cell. The softest mode there has 61% of its kinetic energy on Ag, 19% on Te and 11% on Se. Ag moves furthest.", "The spectrum has no gap wider than 6 cm⁻¹."]}, "run_times": {"this_property": ["r²SCAN+rVV10 single point (8 atoms, 256 k-points): 37 s on 4 vCPUs (Intel Xeon).", "r²SCAN+rVV10 single point, 61 runs: from 10 s (8 atoms, 256 k-points) to 98 s (16 atoms, 128 k-points) on 16 vCPUs, summing to 47 min.", "r²SCAN DFPT permittivity and Born charges with their ground state (8 atoms, 120 k-points, further k-points of its own for the field's response): 67 s on 16 vCPUs (Intel Xeon).", "phonopy, phonon spectrum and thermal properties from given force constants (8 atoms): 3 s on 4 vCPUs (AMD EPYC).", "phonopy, phonon density of states from given force constants (8 atoms): 2 s on 4 vCPUs (AMD EPYC).", "phonopy, phonon dispersion from given force constants (8 atoms): 3 s on 4 vCPUs (AMD EPYC).", "Together these used 13 vCPU-hours."]}}